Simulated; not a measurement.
{"formula": "Mg3CrRh4", "space_group": "P4/mmm", "property": "magnetocrystalline anisotropy and orbital moments", "method": {"name": "r²SCAN with spin–orbit coupling, in the projected form, by second variation, summed by tetrahedra", "program": "dft", "known_error": "On 20 ferromagnetic metals in our tests, given their measured structures and orders, it had the measured easy direction for 16 and the anisotropy constant within a factor of two for 10, but another order can reverse its sign. r²SCAN has no unique form for spins that can tilt. On 60 random magnets with small cells, in the DFT code but with smearing, older PAW data and coarser k-meshes, the spin–orbit part in its multicollinear form, which we trust less, differed from the projected form's by a median of 21%, and had the other sign for 6. In the projected form, second variation came within 10% of self-consistent runs for 56 of the 58 of those that had both."}, "notes": ["In the calculated order, spins are opposed in all of the Cr–Cr pairs at 4.32 Å and in none at 6.11 Å. The real crystal's pattern can be another.", "The anisotropy is for 0 K, and includes the dipolar energy. We haven't tested the orbital moments against measurements.", "The remaining notes are on the crystal's structure and ground state.", "r²SCAN puts the magnetic metals Cr, Fe and Co too low in energy beside many of their compounds, so one that has been made can seem unstable, most of all where that element is among its competing phases.", "r²SCAN can give a metal moments that are too large, or that the real one lacks, and can choose the wrong order."], "structure": {"cell": {"a": 4.318, "c": 6.154}, "sites": [["Mg", "1a", 0, 0, 0], ["Mg", "1b", 0, 0, 0.5], ["Mg", "1c", 0.5, 0.5, 0], ["Cr", "1d", 0.5, 0.5, 0.5], ["Rh", "4i", 0, 0.5, 0.2584]], "relaxed_in": "r²SCAN", "starting_structure": "a guess, made by putting other elements into another crystal's structure, and relaxing or resizing it with learned potentials"}, "values": {"anisotropy_constant_MJ_per_m3": -0.49, "anisotropy_energy_meV_per_magnetic_atom": -0.35, "easy_plane_at_right_angles_to": "c", "direction_is_clear_of_the_k_point_error": true, "orbital_moments_μB": {"spins along c": {"Cr": 0.006}, "spins along a": {"Cr": 0.004}}}, "ground_state": {"method": "r²SCAN", "program": "dft", "energy_above_hull_meV_per_atom": 6, "magnetic_order": "antiferromagnetic"}, "notes_on_the_results": {"notes": ["Spin–orbit coupling is added to the collinear state by second variation. In r²SCAN the spin moments within atomic spheres are Cr ±2.66 μB.", "The spins lie in the plane at right angles to c. Along c they cost 0.348 meV per magnetic atom more, so K = −0.49 MJ/m³, to within about 0.04 from the k-points and how they are summed.", "In meV per magnetic atom, the energy along a less that along c is made of −0.371 from spin–orbit coupling in second variation with smearing, +0.015 from removing the smearing and +0.008 from the dipolar fields between the atoms (without a sample's shape). Half the change in each element's spin–orbit energy is Mg +0.002, Cr +0.009, Rh −0.383. That splits what two elements cause together equally between them, and would add up to the first part if second order were exact.", "Orbital moments are means over a site's atoms, projected on orthogonalised (Löwdin) atomic orbitals, in second variation, and positive where parallel to the atom's spin.", "The dipolar part is summed over the spin density of the run without spin–orbit coupling. It leaves out each atom's field on itself, taking an atom to be all the points that lie nearest to it.", "In its projected form, r²SCAN sees the spin density only along the direction that is being tested, so a tilt of the spins away from that direction has no exchange field.", "The finest k-mesh has 1,728 points. The directions' energies are summed on it by tetrahedra, which have no smearing but converge more slowly with the k-mesh. The density, the spin and orbital moments and the elements' shares have a Gaussian smearing of 0.1 eV. The PAW data and the cutoff, of 528 eV, are the defaults of the DFT code.", "The remaining notes are on the crystal's structure and ground state.", "The crystal lies 6 meV per atom above another structure of this formula, one from our own calculations in space group P4/mmm too but with its atoms arranged differently."]}, "run_times": {"this_property": ["r²SCAN single point (16 atoms, 6×6×6 k-mesh, spin-polarised): 31 s on 4 vCPUs (Intel Xeon).", "NumPy and SciPy, dipolar sum over the spin density: 9 s on 4 vCPUs (Intel Xeon).", "r²SCAN single point with force-theorem magnetic anisotropy, continued from the converged state (16 atoms, 6×6×6 k-mesh, 12×12×12 k-mesh for the non-self-consistent bands, spin-polarised): 5.7 min on 4 vCPUs (Intel Xeon).", "Together these used 25 vCPU-minutes."]}}